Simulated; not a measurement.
{"formula": "Ba2FeSe3", "space_group": "Pnma", "property": "relaxed structure and formation energy", "method": {"name": "r²SCAN+rVV10", "program": "dft"}, "notes": ["A learned potential took the relaxation's first steps, and DFT finished it. No distortion of lower symmetry was looked for, except any that an order of spins or orbitals brings, so the crystal may be unstable against one.", "The hull is built from a list of measured and predicted phases of these elements, in the same method. Most of those were relaxed by a learned potential and then loosely by DFT, which in a few left the potential's cell as it was.", "In our tests the cohesive energies of 22 transition metals missed by 0.4 eV per atom on average, and a compound carries its elements' errors in proportion.", "A label such as Ba1 counts that element's sites, in the structure's order.", "The formation energy is relative to bcc Ba, ferromagnetic bcc Fe and trigonal Se.", "Its gap is called direct or indirect in the zone of the magnetic cell, which is twice as large as the crystal's primitive cell and folds its bands.", "r²SCAN's large moments can open a gap in a chalcogenide or pnictide of Fe, Co or Ni that is really a metal, as FeSe is, though a real gap may also be over twice as wide.", "r²SCAN+rVV10 can choose the wrong magnetic order, or give one to a crystal that really has none."], "values": {"formation_energy_eV_per_atom": -1.721, "energy_above_hull_meV_per_atom": 21, "cohesive_energy_eV_per_atom": 4.63, "band_gap_eV": 0.71, "gap_is_direct": false, "least_direct_gap_eV": 0.73, "density_g_per_cm3": 5.35, "volume_Å3_per_atom": 29.35, "magnetic_order": "antiferromagnetic", "kind_of_order_is_decided_in_this_method": true, "net_moment_μB_per_formula_unit": 0.0, "dimensions_of_bonding": 3, "is_polar": false, "nearest_neighbours_Å": {"Fe–Se": 2.45, "Ba–Se": 3.21}, "neighbours": {"Ba1": "7 Se (4 at 3.26, 2 at 3.36 and 1 at 3.40 Å) [1 more Se at 4.03 Å]", "Ba2": "7 Se at 3.21 to 3.46 Å", "Fe": "4 Se (1 at 2.45, 1 at 2.47 and 2 at 2.52 Å) [FeSe₄ tetrahedron, angles 106 to 124°]", "Se1": "1 Fe at 2.47 Å and 5 Ba (4 at 3.26 and 1 at 3.29 Å)", "Se2": "1 Fe at 2.45 Å and 5 Ba (2 at 3.21, 2 at 3.36 and 1 at 3.46 Å)", "Se3": "2 Fe at 2.52 Å (124° apart) and 4 Ba (2 at 3.36, 1 at 3.40 and 1 at 3.41 Å)"}, "shortest_distances_of_other_pairs_Å": {"Ba–Fe": 3.61}, "lowest_mixture_of_other_formulas": [{"formula": "BaSe", "space_group": "Fm-3m", "share_of_atoms": 0.5, "formation_energy_eV_per_atom": -2.395, "structure_is_from": "the Materials Project"}, {"formula": "BaFe2Se3", "space_group": "Pmc2_1", "share_of_atoms": 0.5, "formation_energy_eV_per_atom": -1.089, "structure_is_from": "the Materials Project"}], "energy_above_that_mixture_meV_per_atom": 21}, "structure": {"cell": {"a": 8.944, "b": 4.454, "c": 17.68}, "sites": [["Ba", "4c", 0.0896, 0.25, 0.2091], ["Ba", "4c", 0.2537, 0.25, 0.9537], ["Fe", "4c", 0.1287, 0.25, 0.6346], ["Se", "4c", 0.1744, 0.25, 0.7721], ["Se", "4c", 0.3691, 0.25, 0.5684], ["Se", "4c", 0.4907, 0.25, 0.1049]], "relaxed_in": "r²SCAN+rVV10", "before_relaxation": {"source": "a calculated one from the Open Quantum Materials Database", "space_group": "Pnma", "cell": {"a": 9.106, "b": 4.492, "c": 17.786}, "sites": [["Ba", "4c", 0.0895, 0.25, 0.211], ["Ba", "4c", 0.2584, 0.25, 0.9551], ["Fe", "4c", 0.1325, 0.25, 0.6354], ["Se", "4c", 0.1737, 0.25, 0.7719], ["Se", "4c", 0.3677, 0.25, 0.5697], ["Se", "4c", 0.4887, 0.25, 0.105]]}}, "notes_on_the_results": {"notes": ["Through its 7 Se, Ba1 shares faces with 2 Ba, edges with 7 Ba and 4 Fe, and corners with 7 Ba. Through its 7 Se, Ba2 shares edges with 11 Ba and 3 Fe, and corners with 3 Ba and 4 Fe. Through its 4 Se, Fe shares edges with 7 Ba, and corners with 4 Ba and 2 Fe (Fe–Se–Fe 124°).", "Another structure of this formula, one from the Materials Project in space group Pnma too but with its atoms arranged differently, lies 5 meV per atom below the crystal. That structure has a formation energy of −1.726 eV per atom and 29.5 Å³ per atom, and is listed with 24 atoms in its primitive cell. On its own mesh of k-points, that structure's gap is 0.8 eV in r²SCAN+rVV10 (a full calculation may find another magnetic order, and a gap that differs by about 1 eV).", "The relaxed crystal is itself among the listed phases."], "on_the_method": {"known_error": "On compounds with a large volume per atom in our tests, it missed measured formation enthalpies by 0.06 eV per atom and volumes by 1.7% on average. Its competing phases and elements may have used any of our builds. Put on one zero, their energies agreed within 0.13 meV per atom in nine of ten, but about one magnetic run in fifty ended in another state."}}, "run_times": {"relaxation_and_ground_state": ["The learned potential PET-OMat, first guess at the structure, which DFT may not use (24 atoms): 8 s on 4 vCPUs (AMD EPYC).", "r²SCAN+rVV10 single point, 2 runs (24 atoms): 25 s (16 k-points, light settings) and 33 s (12 k-points, spin-polarised) on 4 vCPUs (Intel Xeon).", "r²SCAN+rVV10 single point, 14 runs (spin-polarised): from 9 s (24 atoms, 24 k-points, light settings) to 63 s (24 atoms, 72 k-points) on 16 vCPUs, summing to 6.3 min.", "r²SCAN+rVV10 relaxation, 2 runs (spin-polarised): 68 s (48 atoms, 18 k-points, 4 steps) and 87 s (24 atoms, 30 k-points, 5 steps) on 16 vCPUs.", "r²SCAN+rVV10 single point with band energies, 2 runs (48 atoms, 36 k-points, spin-polarised): 2.0 min (bands at 27 k-points) and 5.9 min (bands at 81 k-points) on 16 vCPUs.", "Together these used 4.5 vCPU-hours."]}}